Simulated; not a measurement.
{"formula": "CaPdAg2", "space_group": "Cmcm", "property": "optical response and colour of a metal", "method": {"name": "r²SCAN", "program": "dft", "known_error": "In our tests on 21 metals, its reflectance near 633 nm missed the measured one by 4 percentage points in the median, but by 19 to 28 in copper, TiN and AuAl₂, and in an earlier test by 38 in VN."}, "notes": ["The spectrum is that of independent particles, without local fields or spin–orbit coupling. The free electrons' damping isn't calculated, but taken as 0.1 eV. The transitions between bands are smeared by 0.1 eV, and their lifetimes, which would smooth peaks and dips, are left out.", "A reflectance is a flat surface's at normal incidence, and the colour is that of its mirror reflection in daylight. They and ε are means over polarisations. The film is free-standing and has that mean ε, and the sunlight is AM1.5G. The sphere is far smaller than the wavelength, and a value for a range is a mean over photon energy. The dip is the lowest clear local minimum from 390 to 750 nm, and its place is only rough.", "r²SCAN puts the filled d bands of Ag too high, so any transitions from them begin too low, in a true metal by some tenths of an eV.", "The lowest plasmon is taken as the first energy at which ε₁ rises through zero with an ε₂ under 2, or under 5 if that zero is sharp. The strongest peak of energy loss can lie far higher."], "structure": {"cell": {"a": 4.41, "b": 9.87, "c": 7.521}, "sites": [["Ca", "4c", 0, 0.0731, 0.25], ["Pd", "4c", 0, 0.7821, 0.25], ["Ag", "8f", 0, 0.3635, 0.0576]], "relaxed_in": "r²SCAN", "starting_structure": "a calculated one from the Alexandria database"}, "values": {"unscreened_plasma_energy_of_free_electrons_eV": 4.73, "least_unscreened_plasma_energy_over_polarisations_eV": 4.24, "polarisation_of_plasmon_and_onset": "along c", "lowest_plasmon_eV": 7.53, "interband_onset_eV": null, "reflectance_percent": {"450 nm": 44, "550 nm": 54, "633 nm": 60, "650 nm": 62}, "permittivity_at_633_nm": {"ε1": -6.6, "ε2": 9.1}, "dip_in_reflectance": {"wavelength_nm": 460, "reflectance_percent": 44}, "interband_ε2": {"0.5 eV": 54, "0.75 eV": 41, "1 eV": 36, "1.25 eV": 21, "1.5 eV": 14, "2 eV": 8.7, "3 eV": 8.2, "5 eV": 3.8}, "plasmonic_quality_−ε1/ε2_at_633_nm": 0.73, "colour_CIELAB": {"L*": 78, "a*": 3, "b*": 10, "C*": 10}, "sunlight_absorbed_by_an_opaque_piece_percent": 36, "daylight_through_a_10_nm_film_percent": 44, "width_of_hyperbolic_range_eV": 0.0, "absorption_of_a_small_sphere_in_water_um2_per_um3": {"400 to 700 nm": 29, "700 to 1350 nm": 5.5}, "mean_interband_ε2_from_800_to_2500_nm": 31}, "ground_state": {"method": "r²SCAN", "program": "dft", "energy_above_hull_meV_per_atom": 41, "magnetic_order": "none"}, "notes_on_the_results": {"notes": ["The free electrons' plasma energy is 4.73 eV (4.7 along a, 4.2 along b and 5.2 along c). The plasmon is given for light polarised along c, where the crystal conducts best. With the transitions between bands, the lowest plasmon lies at 7.53 eV, where that polarisation's ε₁ rises through zero and ε₂, with the free electrons' part, is 1.2. By axis, the lowest plasmons are: 7.69 eV (a zero at 5.35 eV is too damped) along a, none under 8 eV (a zero at 2.39 eV is too damped) along b and 7.53 eV along c.", "For light polarised along c, the ε₂ of the transitions between bands is already over 1 at 0.3 eV, the lowest energy that is looked at, so no onset is given. A clear window, in which it stays under 1 just above the plasmon, is looked for only where the plasmon lies under 5 eV.", "At 633 nm, by axis, ε is −8.1 + 9.7i along a, −2.3 + 9.8i along b and −9.5 + 7.8i along c. Depending on the polarisation, it reflects 64% along a, 48% along b and 70% along c, a contrast of 22 points.", "The absorption of a small sphere of it in water has no strong, clear peak between 0.5 and 5 eV, but rises to 91 μm² per μm³ by 5 eV. The sphere's plasmon needs ε₁ near −3.5 and a small ε₂.", "From 5.35 eV to 5.82 eV, ε₁ is negative for one polarisation and positive for another, and that is the widest of several such stretches. But to count as hyperbolic it has to be larger in size than ε₂ in both, and no such range is 0.05 eV wide. Within that stretch it comes nearest at 5.60 eV, where ε is 0.53 + 3.7i along a, −0.83 + 4.5i along b and −0.46 + 2.9i along c."]}, "run_times": {"this_property": ["r²SCAN single point with independent-particle optics (8 atoms, 400 k-points, 200-point k-mesh for the optics, 136 bands, k·p interpolation between the k-points): 1.7 min on 4 vCPUs (AMD EPYC)."]}}